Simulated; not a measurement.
{"formula": "Tb4N2Se3", "space_group": "C2/m", "property": "orbital make-up of the electronic states", "method": {"name": "r²SCAN, with Löwdin's projections of the states", "program": "our DFT code", "known_error": "In our tests on 61 crystals, our DFT code and VASP agreed within 0.05 eV on a centre and 1 point on a share nine times in ten, but another choice of orbitals often changes a share by 10 to 60% of itself, and typically moves a centre by 0.1 eV, or by 0.3 for an early metal's d and 0.7 for a metal's p."}, "notes": ["Our DFT code projects the states on free atoms' orbitals, made orthogonal by Löwdin's method, and our own script averages over energy, so counts and shares are approximate.", "A shell's centre is the mean energy of the middle 80% of its filled states, over all its element's atoms, and its marks are the means around their 10% and 90% points. Its count includes its share of the bonds, so a formally empty shell has one too.", "What a shell has below the lowest energy that is counted, as in the 2s bands of N, O and F, is left out, so its count can be short.", "Energies are from the valence-band top, and states are counted down to −12 eV. A shell may have gaps between its marks, so its centre is a mean and needn't be a level. Weight in a distant band can pull a mark far out, and the centre too.", "The shares of the highest filled and the lowest empty state are means over any states that are degenerate with them. Those within 0.3 eV can differ, since a flatter band nearby can outweigh that state.", "The rest of the states lies in shells that aren't named, such as most elements' outer s, or in no orbital, as between the atoms. Most metals' empty p shells aren't projected on, so their neighbours' counts and shares take in part of that weight.", "The d shell of Tb is wide enough to take in part of the neighbours' states, so its weight in the filled states can be too high.", "These states are calculated without spin–orbit coupling, which would split Se 4p.", "The remaining notes are on the crystal's structure and ground state.", "Tb is calculated as trivalent, with its 4f electrons held in the core, so their moment and levels are left out. Its PAW file is pslibrary's, regenerated with an added f projector that was set by agreement with VASP.", "The gap in r²SCAN is typically 20 to 30% too narrow, by our tests."], "caution": "The crystal's structure or ground state is in some doubt; see the notes after the results.", "structure": {"cell": {"a": 13.35, "b": 3.936, "c": 10.29, "beta": 129.61}, "sites": [["Tb", "4i", 0.2433, 0, 0.3596], ["Tb", "4i", 0.4422, 0, 0.1516], ["N", "4i", 0.352, 0, 0.6378], ["Se", "2a", 0, 0, 0], ["Se", "4i", 0.166, 0, 0.7721]], "relaxed_in": "r²SCAN", "starting_structure": "a measured one from the Crystallography Open Database"}, "values": {"filled_shells": {"Tb 5d": {"electrons_per_atom": 1.6, "centre_eV": -2.13, "lower_mark_eV": -5.1, "upper_mark_eV": -1.0}, "N 2p": {"electrons_per_atom": 4.1, "centre_eV": -1.39, "lower_mark_eV": -2.5, "upper_mark_eV": -0.6}, "Se 4p": {"electrons_per_atom": 4.7, "centre_eV": -2.25, "lower_mark_eV": -3.6, "upper_mark_eV": -0.8}}, "shares_within_0.3_eV_of_the_valence_band_top_percent": {"N 2p": 54, "Se 4p": 34, "Tb 5d": 9, "the rest": 3}, "shares_within_0.3_eV_of_the_conduction_band_bottom_percent": {"Tb 5d": 79, "Se 4p": 12, "N 2p": 3, "the rest": 6}, "shares_of_the_highest_filled_state_percent": {"N 2p": 57, "Se 4p": 33, "Tb 5d": 7, "the rest": 3}, "shares_of_the_lowest_empty_state_percent": {"Tb 5d": 80, "Se 4p": 10, "N 2p": 4, "the rest": 7}}, "ground_state": {"method": "r²SCAN", "program": "our DFT code", "energy_above_hull_meV_per_atom": 0, "magnetic_order_without_4f_moments": "none"}, "notes_on_the_results": {"notes": ["The remaining notes are on the crystal's structure and ground state.", "Learned potentials relaxed some other structures of this formula and put them higher, and DFT didn't calculate them, so one may still be lower."]}, "run_times": {"this_property": ["Our DFT code, r²SCAN single point with density of states (9 atoms, 7×7×7 k-mesh, 15×15×15 k-mesh for the density of states): 56 s on 16 vCPUs (AMD EPYC)."]}}